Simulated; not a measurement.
{"formula": "BaIr2SnSb", "space_group": "P2_1/m", "property": "Mössbauer parameters", "of": {"nucleus": "119Sn"}, "method": {"name": "r²SCAN", "program": "dft", "known_error": "In our tests its isomer shifts missed 27 measured ones by 0.12 mm/s on average, and its splittings were typically a quarter off, and too large for tin(II)."}, "notes": ["The parameters are for atoms at rest. Velocities are for the γ ray of 23.87 keV. The splitting has the sign of eQVzz, for the excited level's tabulated quadrupole moment Q of −132 mb (Stone, IAEA, INDC(NDS)-0833, 2021).", "The isomer shift is against CaSnO₃ or SnO₂, from the density at the nucleus by a straight line that is fitted to the measured shifts of 27 sites. How well it ranks similar crystals hasn't been tested.", "Spin–orbit coupling is left out, which can move the gradients at and beside Ir, Sn and Sb. In our tests it moved some heavy elements' by next to nothing, and Bi's in Bi₂Se₃ by over half."], "values": {"sites": {"Sn": {"isomer_shift_mm_per_s": 1.75, "quadrupole_splitting_mm_per_s": 0.68, "Vzz_1e21_V_per_m2": -8.2, "asymmetry": 0.01, "Vzz_axis": "along c"}}}, "structure": {"cell": {"a": 4.74, "b": 4.597, "c": 10.7, "beta": 91.88}, "sites": [["Ba", "2e", 0.2369, 0.25, 0.2472], ["Ir", "2e", 0.2632, 0.25, 0.6295], ["Ir", "2e", 0.8134, 0.25, 0.0059], ["Sn", "2e", 0.7528, 0.25, 0.5021], ["Sb", "2e", 0.295, 0.25, 0.8812]], "relaxed_in": "r²SCAN", "starting_structure": "a calculated one from the Open Quantum Materials Database"}, "ground_state": {"method": "r²SCAN", "program": "dft", "energy_above_hull_meV_per_atom": 76, "magnetic_order": "none"}, "notes_on_the_results": {"notes": ["By Löwdin's projections, Sn's valence shell holds 1.36 s and 2.57 p electrons, of which the p orbital along the axis of Vzz holds 0.94 electrons, and the two across it 0.82 each on average. These counts move charge from anions to cations, so they compare only between sites with like neighbours, and to about 0.03 electron. In our tests an imbalance of under 0.2 electron followed the gradient poorly. In a few test crystals an s electron was worth about +3.6 mm/s of shift, and a p electron −0.4."]}, "run_times": {"this_property": ["r²SCAN single point with electric field gradients, 2 runs (10 atoms): 24 s (784 k-points) and 42 s (1,690 k-points) on 16 vCPUs (AMD EPYC).", "r²SCAN single point (10 atoms, 384 k-points): 23 s on 16 vCPUs (AMD EPYC).", "Together these used 24 vCPU-minutes."]}}